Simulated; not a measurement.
{"formula": "W2MoSe6", "space_group": "P-6m2", "property": "refractive index and optical absorption", "method": {"name": "r²SCAN with spin–orbit coupling, by independent particles, with the shift that would give HSE06's gap without the coupling, and without excitons, local fields or phonons", "program": "dft", "known_error": "In our tests it missed 15 measured gaps of compounds of Tl, Pb or Bi by 0.4 eV on average, mostly too low, and eight refractive indices were 4% too high."}, "notes": ["Each transition is smeared by 0.1 eV, which limits how well an onset is placed.", "Local fields would lower the index and the absorption most for light polarised perpendicular to its layers. In our tests on four layered semiconductors, that index less the one within the layers was 0.2 to 0.6 too high, so a large birefringence may be half the real one, and a small one many times too small or of the wrong sign.", "The onsets share the error of HSE06's gap. In our tests on 150 semiconductors to which it gave 1 to 4 eV, HSE06 missed the measured gap by 0.3 eV on average, and was up to about 1 eV too narrow in ionic ones.", "The remaining notes are on the crystal's structure and ground state.", "The gap in r²SCAN+rVV10 is typically 20 to 30% too narrow, by our tests."], "caution": "Some of these results are doubtful; see the notes after them.", "values": {"refractive_index_at_long_wavelengths": 3.44, "electronic_permittivity": 11.8, "refractive_index_at_589_nm": 4.14, "refractive_index_at_589_nm_by_polarisation": {"across c": 4.54, "along c": 3.21}, "birefringence_at_long_wavelengths": 0.731, "birefringence_at_589_nm": 1.33, "abbe_number": null, "onset_of_direct_absorption_at_1_per_μm_eV": 1.7, "onset_above_band_gap_eV": 0.28, "onset_of_direct_absorption_at_10_per_μm_eV": 2.17, "direct_absorption_at_589_nm_per_μm": 8.9, "efficiency_of_an_ideal_solar_cell_0.5_μm_thick_by_direct_absorption_percent": 24.0}, "structure": {"cell": {"a": 3.301, "c": 20.302}, "sites": [["W", "2g", 0, 0, 0.3232], ["Mo", "1c", "1/3", "2/3", 0], ["Se", "2g", 0, 0, 0.0817], ["Se", "2h", "1/3", "2/3", 0.2412], ["Se", "2h", "1/3", "2/3", 0.4052]], "relaxed_in": "r²SCAN+rVV10", "starting_structure": "a calculated one from the Alexandria database"}, "ground_state": {"method": "r²SCAN+rVV10", "program": "dft", "energy_above_hull_meV_per_atom": 11, "magnetic_order": "none"}, "notes_on_the_results": {"notes": ["Every transition is moved up by 0.32 eV, which without the coupling would make the least direct gap 1.68 eV, as in HSE06. The coupling narrows r²SCAN's least direct gap by 0.26 eV, to 1.10 eV, which the shift makes 1.42 eV. The band gap is taken as 1.42 eV too, since the change in r²SCAN's would leave the one in HSE06 at 1.44 eV, above that direct gap.", "Some polarisation reaches 1 per μm at 1.68 eV, and at 2.42 eV all of them do, a spread of 0.74 eV. By axis, it is first reached at 1.68 eV across c and 2.42 eV along c.", "Up to 8 eV, the mean ε₂, smoothed, has peaks of 15 at 3.4 eV and 13 at 5.2 eV.", "Light of 589 nm lies above the direct gap, so the index there is the real part of a complex one, which we haven't tested and which can change fast with the wavelength. The mean index rises by 0.3720 from 656 to 486 nm, for an Abbe number of 8.4, which doesn't count, since the crystal absorbs at or near those wavelengths.", "Sunlight (AM1.5G) offers 32.1 mA/cm² above the band gap of 1.42 eV, of which a film 500 nm thick on a mirror, with no reflection at its front, absorbs 23.5. With only the radiative loss of a perfect absorber with that gap, a film's efficiency would be 24.0%.", "Without the coupling, by the same functional and shift, absorption would reach 1 per μm at 1.85 eV, which is 0.32 eV above its band gap of 1.53 eV; the spread between polarisations would be 0.76 eV; at 589 nm the absorption would be 13 per μm and the index 4.21; a film's efficiency would be 22.1%.", "The remaining notes are on the crystal's structure and ground state.", "The crystal lies 11 meV per atom above another structure of this formula, one from our own calculations in space group Cmcm."]}, "run_times": {"this_property": ["r²SCAN single point, 2 runs (9 atoms): 13 s (98 k-points) and 17 s (242 k-points) on 4 vCPUs (AMD EPYC).", "r²SCAN single point with band energies, 2 runs (9 atoms, 98 k-points): 18 s (bands at 23 k-points) and 23 s (bands at 47 k-points) on 4 vCPUs (AMD EPYC).", "HSE06 single point with band energies (9 atoms, 128 k-points, bands at 3 k-points): 45 s on 16 vCPUs (AMD EPYC).", "r²SCAN+SOC single point with band energies (9 atoms, 98 k-points, with a search for the band edges over many further k-points): 16 s on 16 vCPUs (AMD EPYC).", "r²SCAN+SOC single point with independent-particle optics (9 atoms, 162 k-points, 20,250-point k-mesh for the optics, 104 empty bands): 64 min on 32 vCPUs (Intel Xeon).", "r²SCAN single point with independent-particle optics (9 atoms, 162 k-points, 20,250-point k-mesh for the optics, 52 empty bands): 7.3 min on 16 vCPUs (AMD EPYC).", "r²SCAN single point with independent-particle optics (9 atoms, 162 k-points, 52 empty bands): 7.5 min on 4 vCPUs (AMD EPYC).", "Together these used 37 vCPU-hours."]}}